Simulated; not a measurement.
{"material": "Pm-3m MgAu(110) on P6₃/mmc VP(10-10)", "family": "joints between two conductors", "design": {"substrate": "VP", "film": "MgAu", "fit": 1}, "method": "One abrupt interface between two stoichiometric slabs in vacuum, at 0 K, with the film strained to the substrate. Indices are on the axes of each space group's standard setting. Each crystal was relaxed beforehand in r²SCAN+rVV10 in VASP. The learned potential PET-MAD ranked its faces and endings, and with D3 chose the arrangement, and but for magnetic metals and some other magnets set the film's thinning and inner displacements and each slab's far face, which DFT holds as they are. r²SCAN+rVV10 in our DFT code (PAW, 480 eV, dipole correction) relaxed up to 6 Å on each side of the interface, and the same atoms of each slab alone, for up to three pairs of endings. The values are those of the pair with the highest work of separation less the cost of its two cuts, which is the potential's less what the bare slabs gain in DFT.", "check_against_measurements": {"summary": "The works were compared with published values for 30 pairs. The 6 pairs of solid elements, whose values rest on estimated surface energies, were 0.27 J/m² off (root mean square), but the 24 of a metal on a carbide, nitride or boride, mostly measured as liquid drops and then raised by 28% (the median by which the solid metals' calculated surface energies exceed their liquids' measured surface tensions), were 1.3 J/m² too high on average, and their differences hardly beat predicting none (1.15 against 1.26 J/m²). The work functions of 41 faces, nearly all of elements, were 0.31 eV off, and 0.11 eV too low on average. Works between other compounds, and the distance, are unchecked. About a fifth of the library was added after this comparison: most of its magnets, ordered alloys and semimetals, every crystal of over 24 atoms, and those with Pr, Nd or a noble gas.", "properties": {"work of separation": {"bar": "missed, with an error in a change of 1.18 J/m², against a bar of 0.45 and 1.44 for predicting no change", "least_change_taken_as_resolved": "1.45 J/m²"}, "contact potential": {"bar": "missed, with an error in a change of 0.41 eV, against a bar of 0.30 and 0.82 for predicting no change", "least_change_taken_as_resolved": "0.45 eV"}}}, "warnings": ["Nothing tests how far the two crystals would react in time, or whether this interface could be grown. Other faces, endings or oxygen contents can give very different values."], "substrate": {"formula": "VP", "space_group": "P6_3/mmc", "lattice_lengths_A": [3.137, 3.137, 6.195], "face": "(10-10)", "cells_in_the_ending": 1, "outer_planes_before_relaxing": "P, V₂ at 0.9 Å, P at 1.8 Å, P at 2.7 Å", "on_the_relaxed_bare_face": "each element's outermost atom lies at a depth of 0.0 Å for P and 1.0 Å for V", "bare_work_function_eV": 4.91}, "film": {"formula": "MgAu", "space_group": "Pm-3m", "lattice_lengths_A": [3.253, 3.253, 3.253], "face": "(110)", "cells_in_the_ending": 1, "outer_planes_before_relaxing": "MgAu, MgAu at 2.3 Å", "on_the_relaxed_bare_face": "each element's outermost atom lies at a depth of 0.0 Å for Mg and 0.1 Å for Au", "note": "The lattice lengths are the unstrained crystal's, and the bare levels the strained film's.", "bare_work_function_eV": 4.25}, "fit": "4 cells of MgAu(110) on 3 of VP(10-10), with [001] along [0001], in 58.3 Å² and 100 atoms; the film is strained by +2.3% and −4.8% in the plane and +2.2% along its normal", "values": {"work_of_separation_J_per_m2": 1.63, "shortest_distance_across_A": 2.39, "contact_potential_eV": -0.65}, "standard_errors": {}, "definitions": {"work_of_separation_J_per_m2": "The energy to part the interface into two relaxed slabs, with the film still strained.", "shortest_distance_across_A": "The shortest distance between an atom of the substrate and one of the film.", "contact_potential_eV": "The film's work function less the substrate's, on the bare faces that join."}, "search": ["the learned potential PET-MAD, with D3's dispersion, relaxed 32 placings, and has a work of separation of 2.02 J/m² for this one", "VP ends, before relaxing and in one cell of its face, in P, V₂ at 0.9 Å, P at 1.8 Å, P at 2.7 Å", "MgAu ends, before relaxing and in one cell of its face, in MgAu, MgAu at 2.3 Å"], "other_endings": [], "bonding": "shortest distance across 2.39 Å (Au–P, the film's atom first); contacts within 1.17 times their covalent radii and 0.7 Å of both atoms' shortest: Au–P 5.1 per nm² at 2.39–2.60 Å, Mg–P 6.9 per nm² at 2.66–2.67 Å, Au–V 13.7 per nm² at 2.93–3.21 Å, Mg–V 6.9 per nm² at 3.07–3.08 Å", "structure": {"cell_A": [[0.0, 6.195, 0.0], [-9.412, 0.0, 0.0], [0.0, 0.0, 38.4]], "symbols": "P V V P P V V P P V V P P V V P P V V P P V V P P V V P P V V P P V V P P V V P P V V P P V V P P V V P P V V P P V V P Mg Au Mg Au Mg Au Mg Au Mg Au Mg Au Mg Au Mg Au Mg Au Mg Au Mg Au Mg Au Mg Au Mg Au Mg Au Mg Au Mg Au Mg Au Mg Au Mg Au", "substrate_atoms": 60, "positions_from_the_learned_potential_A": [[-4.71, 1.55, 7.21], [-6.28, 0.1, 8.28], [-6.28, 2.99, 8.28], [-4.71, 4.65, 8.96], [-6.27, 1.55, 10.04], [-4.71, 6.17, 10.87], [-4.71, 3.12, 10.87], [-3.14, 4.65, 11.78], [-4.71, 1.55, 12.67], [-6.27, 0.0, 13.57], [-6.27, 3.1, 13.57], [-4.71, 4.65, 14.48], [-6.27, 1.55, 15.39], [-4.72, 0.01, 16.29], [-4.72, 3.09, 16.29], [-3.13, 4.65, 17.11], [-4.73, 1.55, 18.15], [-6.27, 6.16, 19.03], [-6.27, 3.14, 19.03], [-4.6, 4.65, 19.82], [-1.57, 1.55, 7.21], [-3.14, 0.1, 8.28], [-3.14, 2.99, 8.28], [-1.57, 4.65, 8.96], [-3.14, 1.55, 10.04], [-1.57, 6.17, 10.87], [-1.57, 3.12, 10.87], [-0.0, 4.65, 11.78], [-1.57, 1.55, 12.67], [-3.14, 0.0, 13.57], [-3.14, 3.1, 13.57], [-1.57, 4.65, 14.48], [-3.16, 1.55, 15.38], [-1.57, 0.01, 16.23], [-1.57, 3.08, 16.23], [-0.0, 4.65, 17.11], [-1.57, 1.55, 18.05], [-3.11, 6.17, 18.83], [-3.11, 3.13, 18.83], [-1.57, 4.65, 19.76], [-7.85, 1.55, 7.21], [-0.0, 0.1, 8.28], [-0.0, 2.99, 8.28], [-7.84, 4.65, 8.96], [-9.41, 1.55, 10.04], [-7.85, 6.17, 10.87], [-7.84, 3.12, 10.87], [-6.28, 4.65, 11.78], [-7.84, 1.55, 12.67], [-9.41, 0.0, 13.57], [-9.41, 3.1, 13.57], [-7.84, 4.65, 14.48], [-9.39, 1.55, 15.38], [-7.82, 0.01, 16.29], [-7.83, 3.09, 16.29], [-6.27, 4.65, 17.23], [-7.81, 1.55, 18.15], [-0.02, 6.17, 18.83], [-0.03, 3.13, 18.83], [-7.94, 4.65, 19.82], [-8.61, 6.18, 31.19], [-6.26, 1.53, 31.08], [-6.25, 6.17, 28.81], [-8.6, 1.53, 28.8], [-8.6, 6.17, 26.46], [-6.25, 1.53, 26.46], [-6.24, 6.18, 24.08], [-8.56, 1.53, 24.12], [-8.69, 0.08, 21.75], [-6.27, 1.53, 21.57], [-3.91, 6.18, 31.19], [-1.55, 1.53, 31.08], [-1.55, 6.17, 28.81], [-3.9, 1.53, 28.8], [-3.89, 6.17, 26.46], [-1.54, 1.53, 26.46], [-1.54, 0.04, 24.19], [-3.92, 1.53, 24.11], [-3.83, 0.07, 21.76], [-1.55, 1.55, 20.87], [-8.61, 3.08, 31.19], [-6.26, 4.62, 31.08], [-6.25, 3.08, 28.81], [-8.6, 4.63, 28.8], [-8.6, 3.08, 26.46], [-6.25, 4.63, 26.46], [-6.24, 3.08, 24.08], [-8.61, 4.63, 24.04], [-8.68, 2.99, 21.75], [-6.26, 4.63, 21.82], [-3.91, 3.08, 31.19], [-1.55, 4.62, 31.08], [-1.55, 3.08, 28.81], [-3.9, 4.63, 28.8], [-3.89, 3.08, 26.46], [-1.54, 4.63, 26.46], [-1.54, 3.01, 24.2], [-3.87, 4.63, 24.05], [-3.84, 2.99, 21.75], [-1.55, 4.62, 22.16]], "relaxed_positions_A": [[-4.71, 1.55, 7.21], [-6.28, 0.1, 8.28], [-6.28, 2.99, 8.28], [-4.71, 4.65, 8.96], [-6.27, 1.55, 10.04], [-4.71, 6.17, 10.87], [-4.71, 3.12, 10.87], [-3.14, 4.65, 11.78], [-4.71, 1.55, 12.67], [-6.27, 0.0, 13.57], [-6.27, 3.1, 13.57], [-4.71, 4.65, 14.48], [-6.27, 1.55, 15.39], [-4.72, 0.01, 16.31], [-4.72, 3.09, 16.31], [-3.14, 4.65, 17.13], [-4.72, 1.55, 18.16], [-6.27, 6.17, 19.04], [-6.27, 3.12, 19.04], [-4.61, 4.64, 19.86], [-1.57, 1.55, 7.21], [-3.14, 0.1, 8.28], [-3.14, 2.99, 8.28], [-1.57, 4.65, 8.96], [-3.14, 1.55, 10.04], [-1.57, 6.17, 10.87], [-1.57, 3.12, 10.87], [-0.0, 4.65, 11.78], [-1.57, 1.55, 12.67], [-3.14, 0.0, 13.57], [-3.14, 3.1, 13.57], [-1.57, 4.65, 14.48], [-3.15, 1.55, 15.37], [-1.57, 0.01, 16.26], [-1.57, 3.09, 16.26], [0.0, 4.65, 17.13], [-1.57, 1.55, 18.05], [-3.1, 6.17, 18.87], [-3.1, 3.12, 18.87], [-1.57, 4.65, 19.8], [-7.85, 1.55, 7.21], [-0.0, 0.1, 8.28], [-0.0, 2.99, 8.28], [-7.84, 4.65, 8.96], [-9.41, 1.55, 10.04], [-7.85, 6.17, 10.87], [-7.84, 3.12, 10.87], [-6.28, 4.65, 11.78], [-7.84, 1.55, 12.67], [-9.41, 0.0, 13.57], [-9.41, 3.1, 13.57], [-7.84, 4.65, 14.48], [-9.4, 1.55, 15.37], [-7.83, 0.01, 16.32], [-7.83, 3.09, 16.32], [-6.27, 4.65, 17.23], [-7.83, 1.55, 18.16], [-0.03, 6.17, 18.87], [-0.03, 3.12, 18.87], [-7.94, 4.64, 19.86], [-8.62, 6.18, 31.27], [-6.27, 1.53, 31.16], [-6.26, 6.18, 28.89], [-8.61, 1.53, 28.88], [-8.61, 6.18, 26.54], [-6.25, 1.53, 26.54], [-6.25, 6.19, 24.12], [-8.58, 1.53, 24.22], [-8.68, 0.06, 21.85], [-6.26, 1.53, 21.52], [-3.91, 6.18, 31.27], [-1.56, 1.53, 31.16], [-1.55, 6.18, 28.89], [-3.91, 1.53, 28.88], [-3.9, 6.18, 26.54], [-1.55, 1.53, 26.54], [-1.55, 0.04, 24.24], [-3.93, 1.53, 24.21], [-3.84, 0.06, 21.85], [-1.55, 1.55, 20.97], [-8.62, 3.08, 31.27], [-6.27, 4.63, 31.16], [-6.26, 3.08, 28.89], [-8.61, 4.63, 28.88], [-8.61, 3.08, 26.54], [-6.25, 4.63, 26.54], [-6.25, 3.07, 24.12], [-8.62, 4.63, 24.14], [-8.66, 3.01, 21.84], [-6.26, 4.64, 21.86], [-3.91, 3.08, 31.27], [-1.56, 4.63, 31.16], [-1.55, 3.08, 28.89], [-3.91, 4.63, 28.88], [-3.9, 3.08, 26.54], [-1.55, 4.63, 26.54], [-1.55, 3.01, 24.24], [-3.89, 4.63, 24.15], [-3.86, 3.01, 21.84], [-1.56, 4.62, 22.19]], "largest_force_eV_per_A": 0.012}, "run_times": ["structure search with the learned potential PET-MAD and D3 (100 atoms): 120 s on 16 vCPUs (AMD EPYC).", "r²SCAN+rVV10 relaxation of a slab in our DFT code, 3 runs (40 to 100 atoms): 31 to 309 s each on 16 vCPUs (Intel Xeon).", "r²SCAN+rVV10 single point of a slab in our DFT code, 3 runs (40 to 100 atoms): 62 to 216 s each on 16 vCPUs (AMD EPYC, Intel Xeon)."]}